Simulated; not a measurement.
{"formula": "AgC6F5", "space_group": "Cmcm", "property": "point defect", "of": {"defect": "S on F's site", "site": ["F", "8g", 0.2429, 0.3996, 0.25]}, "method": {"name": "HSE06 supercell at one k-point, with the atoms held where r²SCAN+rVV10 left them after a search in PBEsol, and corrected for its size", "program": "VASP 6.6.1, with our DFT code for the band gap and the permittivities, and pydefect 0.10.1 for the correction"}, "notes": ["Charges from +1 to −1 were calculated, in a supercell of 96 atoms whose images lie 11.0 Å apart. There, at one mean-value k-point, away from Γ, VASP relaxed 13 defect structures with PBEsol, and then, with r²SCAN+rVV10, the best at each charge that the defect held. A relaxation stops, often at its first step in the second functional, once it is predicted to gain under 4 meV more in the first or 8 meV in the second, and that gain is counted. One that runs out of steps may have up to 50 meV left. The size correction (after Kumagai and Oba) uses a static permittivity of 3.0 to 4.1 by axis. Of three sites it is on the one that is lowest at a charge of −1, by 0.45 and 0.69 eV in PBEsol. Its other charges were started only there, and on another site its levels may differ.", "Only the nearest neighbours are listed, so longer bonds may be left out.", "The remaining notes are on the crystal's structure and ground state.", "r²SCAN+rVV10 puts Cu's and Ag's filled d levels too high, so such a compound's gap is typically 1 to 2 eV too narrow, and can close."], "caution": "Some of these results are doubtful; see the notes after them.", "structure": {"cell": {"a": 9.677, "b": 11.279, "c": 5.517}, "sites": [["Ag", "4a", 0, 0, 0], ["C", "4c", 0, 0.1503, 0.25], ["C", "4c", 0, 0.4008, 0.25], ["C", "8g", 0.1216, 0.2168, 0.25], ["C", "8g", 0.1239, 0.3393, 0.25], ["F", "4c", 0, 0.5186, 0.25], ["F", "8g", 0.2429, 0.3996, 0.25], ["F", "8g", 0.245, 0.1619, 0.25]], "relaxed_in": "r²SCAN+rVV10", "starting_structure": "a measured one from the Crystallography Open Database"}, "values": {"host_band_gap_eV": 4.0, "stable_charges": [0, -1], "transition_levels": [{"charges": "0/-1", "above_valence_band_eV": 1.8, "below_conduction_band_eV": 2.19}]}, "ground_state": {"method": "r²SCAN+rVV10", "program": "our DFT code", "energy_above_hull_meV_per_atom": 391, "magnetic_order": "none"}, "notes_on_the_results": {"notes": ["VASP then ran HSE06 on three of the defect's structures and on the perfect cell, with the atoms held. Those are the states that were stable in r²SCAN or might become so, and the hybrid hasn't tested any other charge. The valence-band top is the perfect cell's highest level, moved by r²SCAN's step from its k-point to the true top, and the gap of 4.0 eV is HSE06's by our DFT code.", "As the Fermi level rises through the gap, the defect's charge goes from 0 to −1. (0/−1) lies 1.80 eV above the valence-band top and 2.19 eV below the conduction-band bottom. No positive state was found to be stable in the gap (though the crossing (+1/0) lies only 0.12 eV inside the valence band).", "Counting from the valence-band top, the study from r²SCAN+rVV10's energies, in the same gap, has (+1/0) at 0.08 eV; (0/−1) at 1.74 eV.", "At a charge of −1, it has 1 C at 1.72 Å, where F had 1 C at 1.34 Å, and lies 0.5 Å off the site. At a charge of 0, with one unpaired electron and 42% of the atoms' spin on one S, it has 1 C at 1.70 Å, where F had 1 C at 1.34 Å, and lies 1.2 Å off the site, and 2 F atoms have moved 0.8 to 0.9 Å towards the defect's site.", "In r²SCAN another spin lay about as low at a charge of +1. The hybrid wasn't run with that spin, so such a charge may be more stable than it seems here.", "HSE06 often makes so wide a gap too narrow, by a few tenths of an eV or, in the widest, by over 2 eV, so levels may lie further from one edge or both than is given, and one just inside the true gap may be missed."], "on_the_method": {"known_error": "Only two deep acceptors' levels were checked, which were 0.06 and 0.13 eV deeper than measured."}}, "run_times": {"this_property": ["Our DFT code, r²SCAN single point, 2 runs (24 atoms): 12 s (32 k-points) and 21 s (128 k-points) on 4 vCPUs (AMD EPYC).", "Our DFT code, r²SCAN single point with band energies (24 atoms, 32 k-points, bands at 56 k-points): 11 s on 16 vCPUs (AMD EPYC).", "Our DFT code, r²SCAN single point with band energies, 2 runs (24 atoms, 32 k-points): 14 s (bands at 15 k-points) and 16 s (bands at 21 k-points) on 4 vCPUs (AMD EPYC).", "Our DFT code, HSE06 single point with band energies (24 atoms, 16 k-points, bands at 2 k-points): 45 s on 16 vCPUs (AMD EPYC).", "Our DFT code, r²SCAN single point with band energies (24 atoms, 64 k-points, bands at 4 k-points): 19 s on 4 vCPUs (AMD EPYC).", "Our DFT code, r²SCAN DFPT Γ-point phonons, permittivity and Born charges with their ground state (24 atoms, 32 k-points, further k-points of its own for the field's response): 47 s on 16 vCPUs (AMD EPYC).", "pydefect, finite-size charge corrections, 15 runs: 2 to 4 s each on 4 vCPUs (AMD EPYC), summing to 38 s.", "Its runs, timed or not, include those on the perfect crystal, and the semilocal search for the defect's structures."]}}